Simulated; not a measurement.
{"formula": "K8OI3Cl3", "space_group": "R-3m", "property": "Bader charges", "method": {"name": "r²SCAN+rVV10, with Bader's analysis of the density", "program": "our DFT code", "known_error": "In our tests on over 100 crystals, our DFT code's and VASP's mean charges of an element differed by 0.01 e in the median, and by about 0.3 e at most, in perchlorates, where our DFT code's match a calculation with all the electrons."}, "notes": ["A Bader charge is not an oxidation state: in a salt it's usually smaller, and in an alloy it also counts how the atoms share the space.", "Our own script averages the atoms' charges, and gives any maximum of the density on a bond between two like atoms of a non-metal or metalloid to those atoms.", "The values leave out spin–orbit coupling.", "The remaining notes are on the crystal's structure and ground state.", "The gap in r²SCAN+rVV10 is typically 20 to 30% too narrow, by our tests."], "structure": {"cell": {"a": 9.034, "c": 23.659}, "sites": [["K", "6c", 0, 0, 0.2609], ["K", "18h", 0.14, 0.86, 0.0616], ["O", "3a", 0, 0, 0], ["I", "9d", 0.5, 0, 0.5], ["Cl", "9e", 0.5, 0, 0]], "relaxed_in": "r²SCAN+rVV10", "starting_structure": "a calculated one from the Alexandria database"}, "values": {"mean_charges_e": {"K": 0.82, "O": -1.52, "I": -0.82, "Cl": -0.86}, "mean_basin_volumes_Å3": {"K": 22.2, "O": 23.5, "I": 58.4, "Cl": 40.4}}, "ground_state": {"method": "r²SCAN+rVV10", "program": "our DFT code", "energy_above_hull_meV_per_atom": 47, "magnetic_order": "none"}, "notes_on_the_results": {"notes": ["The basins leave out 11% of the cell, where the density is under 0.001 electrons per bohr³."]}, "run_times": {"this_property": ["Our DFT code, r²SCAN+rVV10 single point with Bader charges (15 atoms, 4×4×4 k-mesh): 50 s on 4 vCPUs (Intel Xeon)."]}}